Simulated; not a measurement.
{"formula": "YMg2Al6", "space_group": "P6/mmm", "property": "Bader charges", "method": {"name": "r²SCAN, with Bader's analysis of the density", "program": "our DFT code", "known_error": "In our tests on over 100 crystals, our DFT code's and VASP's mean charges of an element differed by 0.01 e in the median, and by about 0.3 e at most, in perchlorates, where our DFT code's match a calculation with all the electrons."}, "notes": ["A Bader charge is not an oxidation state: in a salt it's usually smaller, and in an alloy it also counts how the atoms share the space.", "Our own script averages the atoms' charges, and gives any maximum of the density on a bond between two like atoms of a non-metal or metalloid to those atoms.", "Electrons between the atoms, as in an electride, count as an atom's unless the density has a maximum there."], "values": {"mean_charges_e": {"Y": 1.29, "Mg": 1.55, "Al": -0.73}, "mean_basin_volumes_Å3": {"Y": 16.2, "Mg": 6.7, "Al": 24.1}}, "structure": {"cell": {"a": 7.949, "c": 3.191}, "sites": [["Y", "1a", 0, 0, 0], ["Mg", "2c", "1/3", "2/3", 0], ["Al", "6k", 0.3367, 0, 0.5]], "relaxed_in": "r²SCAN", "starting_structure": "a calculated one from the Alexandria database"}, "ground_state": {"method": "r²SCAN", "program": "our DFT code", "energy_above_hull_meV_per_atom": 85, "magnetic_order": "none"}, "run_times": {"this_property": ["Our DFT code, r²SCAN single point with Bader charges (9 atoms, 735 k-points): 12 s on 4 vCPUs (AMD EPYC)."]}}